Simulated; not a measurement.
{"formula": "Rb2Te2Se3", "space_group": "C2/m", "property": "Bader charges", "method": {"name": "r²SCAN+rVV10, with Bader's analysis of the density", "program": "our DFT code", "known_error": "In our tests on over 100 crystals, our DFT code's and VASP's mean charges of an element differed by 0.01 e in the median, and by about 0.3 e at most, in perchlorates, where our DFT code's match a calculation with all the electrons."}, "notes": ["Sites are numbered by element in the order of the structure's list, and are given only where an element's atoms differ by 0.05 e or more.", "A Bader charge is not an oxidation state: in a salt it's usually smaller, and in an alloy it also counts how the atoms share the space.", "Our own script averages the atoms' charges, and gives any maximum of the density on a bond between two like atoms of a non-metal or metalloid to those atoms.", "Electrons between the atoms, as in an electride, count as an atom's unless the density has a maximum there.", "The values leave out spin–orbit coupling."], "caution": "The crystal's structure or ground state is in some doubt; see the notes after the results.", "values": {"mean_charges_e": {"Rb": 0.82, "Te": 0.21, "Se": -0.68}, "charges_of_unlike_sites_e": {"Se1": -0.64, "Se2": -0.71}, "mean_basin_volumes_Å3": {"Rb": 29.7, "Te": 35.8, "Se": 39.9}}, "structure": {"cell": {"a": 13.796, "b": 5.204, "c": 7.176, "beta": 103.32}, "sites": [["Rb", "4i", 0.3577, 0, 0.7843], ["Te", "4i", 0.0829, 0, 0.6873], ["Se", "2a", 0, 0, 0], ["Se", "4i", 0.3546, 0, 0.2971]], "relaxed_in": "r²SCAN+rVV10", "starting_structure": "a calculated one from the Alexandria database"}, "ground_state": {"method": "r²SCAN+rVV10", "program": "our DFT code", "energy_above_hull_meV_per_atom": 91, "magnetic_order": "none"}, "notes_on_the_results": {"notes": ["The remaining notes are on the crystal's structure and ground state.", "Started from a learned potential's guess instead, DFT relaxes the crystal into another form, with space group C2/m and 35.08 Å³ per atom, which is 19 meV per atom lower.", "Another structure of this formula, one from Alexandria in space group C2/m too but with its atoms arranged differently, lies 19 meV per atom below the crystal."]}, "run_times": {"this_property": ["Our DFT code, r²SCAN+rVV10 single point with Bader charges (7 atoms, 360 k-points): 18 s on 16 vCPUs (Intel Xeon)."]}}